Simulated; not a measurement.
{"formula": "Rb3Mn2Br8", "space_group": "R-3m", "property": "relaxed structure and formation energy", "method": {"name": "r²SCAN+U+rVV10 (U = 1.7 eV on Mn)", "program": "dft", "known_error": "On oxides and halides with a U in our tests, it missed measured formation enthalpies by 0.03 eV per atom and volumes by 2% on average. Its competing phases and elements may have used any of our builds. Put on one zero, their energies agreed within 0.13 meV per atom in nine of ten, but about one magnetic run in fifty ended in another state."}, "notes": ["A learned potential took the relaxation's first steps, and DFT finished it. No distortion of lower symmetry was looked for, except any that an order of spins or orbitals brings, so the crystal may be unstable against one.", "The hull is built from a list of measured and predicted phases of these elements, in the same method. Most of those were relaxed by a learned potential and then loosely by DFT, which in a few left the potential's cell as it was.", "The energies of the metals with a U, and of O₂, F₂ and Cl₂, each have a shift that is fitted to measured formation enthalpies.", "The states at the Fermi level are averaged over about 0.1 eV.", "A label such as Rb1 counts that element's sites, in the structure's order.", "The formation energy is relative to bcc Rb, Mn's fitted energy and solid Br₂.", "Our list of phases has no other structure of this formula, so none was compared.", "r²SCAN+U+rVV10 can choose the wrong magnetic order, or give one to a crystal that really has none."], "caution": "Some of these results are doubtful; see the notes after them.", "values": {"formation_energy_eV_per_atom": -1.454, "energy_above_hull_meV_per_atom": 82, "band_gap_eV": 0.0, "states_at_fermi_level_per_eV_per_atom": 0.58, "unenhanced_sommerfeld_coefficient_mJ_per_K2_per_mol_of_atoms": 1.38, "density_g_per_cm3": 3.69, "volume_Å3_per_atom": 34.82, "magnetic_order": "ferromagnetic", "kind_of_order_is_decided_in_this_method": false, "net_moment_μB_per_formula_unit": 9.0, "dimensions_of_bonding": 3, "is_polar": false, "nearest_neighbours_Å": {"Mn–Br": 2.45, "Rb–Br": 3.28}, "neighbours": {"Rb1": "12 Br (6 at 3.62 and 6 at 4.28 Å) [distorted RbBr₁₂ icosahedron]", "Rb2": "10 Br (1 at 3.28, 3 at 3.53 and 6 at 3.75 Å)", "Mn": "4 Br at 2.45 Å [MnBr₄ tetrahedron, angles 105 to 114°]", "Br1": "1 Mn at 2.45 Å and 4 Rb (1 at 3.28 and 3 at 4.28 Å)", "Br2": "1 Mn at 2.45 Å and 4 Rb (1 at 3.53, 1 at 3.62 and 2 at 3.75 Å)"}, "lowest_mixture_of_other_formulas": [{"formula": "RbMnBr3", "space_group": "Pnma", "share_of_atoms": 0.705, "formation_energy_eV_per_atom": -1.585, "structure_is_by_analogy": true}, {"formula": "RbBr3", "space_group": "Pnma", "share_of_atoms": 0.154, "formation_energy_eV_per_atom": -1.063, "structure_is_by_analogy": true}, {"formula": "Rb4MnBr6", "space_group": "R-3c", "share_of_atoms": 0.141, "formation_energy_eV_per_atom": -1.812, "structure_is_by_analogy": true}], "energy_above_that_mixture_meV_per_atom": 82}, "structure": {"cell": {"a": 7.372, "c": 28.85}, "sites": [["Rb", "3a", 0, 0, 0], ["Rb", "6c", 0, 0, 0.2047], ["Mn", "6c", 0, 0, 0.4033], ["Br", "6c", 0, 0, 0.3186], ["Br", "18h", 0.1579, 0.8421, 0.1041]], "relaxed_in": "r²SCAN+U+rVV10 (U = 1.7 eV on Mn)", "before_relaxation": {"source": "a calculated one from the Alexandria database", "space_group": "R-3m", "cell": {"a": 7.608, "c": 29.477}, "sites": [["Rb", "3a", 0, 0, 0], ["Rb", "6c", 0, 0, 0.2073], ["Mn", "6c", 0, 0, 0.4057], ["Br", "6c", 0, 0, 0.3233], ["Br", "18h", 0.1616, 0.8384, 0.1028]]}}, "notes_on_the_results": {"notes": ["Another state ties with parallel spins, which are shown by convention.", "The magnetic order is undecided, since the lowest states are too close to rank with confidence.", "Occupations of the d shells' natural orbitals, out of 1 for each spin, with U = 1.7 eV on Mn: Mn, majority 1.00 × 2, 0.99, 0.95 × 2 and minority 0.10 × 2, 0.09, 0.05 × 2.", "The electrons with a U may settle in several states, and this is the lowest that a search found in this cell.", "The crystal comes out as a metal with its U, which suits insulators: a U favours moments, and an order of charges or orbitals that would open a gap can be missed."]}, "run_times": {"relaxation_and_ground_state": ["The learned potential PET-OMat, first guess at the structure, which DFT may not use (13 atoms): 9 s on 4 vCPUs (Intel Xeon).", "r²SCAN+U+rVV10 single point, 16 runs (spin-polarised): from 4 s (13 atoms, 25 k-points) to 1.9 min (52 atoms, 64 k-points, light settings) on 16 vCPUs, summing to 5.8 min.", "r²SCAN+U+rVV10 single point, 5 runs (13 atoms, spin-polarised): from 8 s (25 k-points) to 45 s (196 k-points) on 4 vCPUs, summing to 95 s.", "r²SCAN+U+rVV10 search for the lowest filling of the orbitals, 2 runs (13 atoms, 2×2×2 k-mesh, spin-polarised, light settings): 17 s to 1.8 min each on 4 vCPUs.", "r²SCAN+U+rVV10 relaxation (13 atoms, 108 k-points, spin-polarised, 6 steps): 81 s on 4 vCPUs (Intel Xeon Platinum 8488C).", "r²SCAN+U+rVV10 single point with band energies, 2 runs (13 atoms, 196 k-points, spin-polarised): 26 s (bands at 29 k-points) and 28 s (bands at 68 k-points) on 16 vCPUs.", "Together these used 2.1 vCPU-hours."]}}